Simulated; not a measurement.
{"formula": "Bi25FeO39", "space_group": "R3", "property": "orbital make-up of the electronic states", "method": {"name": "r²SCAN+U (U = 2.5 eV on Fe), with Löwdin's projections of the states", "program": "our DFT code", "known_error": "In our tests on eleven compounds of Cr to Ni, VASP's U, which acts on other orbitals than our DFT code's, gave the d states 1 to 9 points more of the valence edge, in one made the lowest empty state another band's, and moved the d states' centre up by up to 0.4 eV and the anion's p down by up to 0.6 in the five where those were compared, while another choice of orbitals often changes a share by 10 to 60% of itself."}, "notes": ["Our DFT code projects the states on free atoms' orbitals, made orthogonal by Löwdin's method, and our own script averages over energy, so counts and shares are approximate.", "A shell's centre is the mean energy of the middle 80% of its filled states, over all its element's atoms, and its marks are the means around their 10% and 90% points. Its count includes its share of the bonds, so a formally empty shell has one too.", "What a shell has below the lowest energy that is counted, as in the 2s bands of N, O and F, is left out, so its count can be short.", "Energies are from the valence-band top, and states are counted down to −12 eV, or −17 for Bi 6s. A shell may have gaps between its marks, so its centre is a mean and needn't be a level. Weight in a distant band can pull a mark far out, and the centre too.", "The U lowers the filled states of the shell that it acts on and raises the empty ones, so these figures depend on its size.", "The shares of the highest filled and the lowest empty state are means over any states that are degenerate with them. Those within 0.3 eV can differ, since a flatter band nearby can outweigh that state.", "The rest of the states lies in shells that aren't named, such as most elements' outer s, or in no orbital, as between the atoms. Most metals' empty p shells aren't projected on, so their neighbours' counts and shares take in part of that weight.", "These states are calculated without spin–orbit coupling, which would split Bi 6p.", "The remaining notes are on the crystal's structure and ground state.", "In our tests on oxides, the gap in r²SCAN with a U missed measured ones by 0.5 eV on average, and was about as often too wide as too narrow.", "With spin–orbit coupling a gap in r²SCAN+U is usually too narrow, so it needn't be nearer the real one than the gap without.", "r²SCAN+U can choose the wrong magnetic order, or give one to a crystal that really has none."], "caution": "The crystal's structure or ground state is in some doubt; see the notes after the results.", "values": {"filled_shells": {"Bi 6s": {"electrons_per_atom": 1.7, "centre_eV": -8.28, "lower_mark_eV": -10.1, "upper_mark_eV": -1.1}, "Bi 6p": {"electrons_per_atom": 1.4, "centre_eV": -3.44, "lower_mark_eV": -5.2, "upper_mark_eV": -1.3}, "Fe 3d": {"electrons_per_atom": 5.7, "centre_eV": -4.81, "lower_mark_eV": -5.8, "upper_mark_eV": -0.9}, "O 2p": {"electrons_per_atom": 5.0, "centre_eV": -2.42, "lower_mark_eV": -5.5, "upper_mark_eV": -0.7}}, "shares_within_0.3_eV_of_the_valence_band_top_percent": {"O 2p": 77, "Bi 6s": 11, "Bi 6p": 6, "Fe 3d": 4, "the rest": 2}, "shares_within_0.3_eV_of_the_conduction_band_bottom_percent": {"Bi 6p": 64, "O 2p": 14, "Bi 6s": 5, "Fe 3d": 2, "the rest": 15}, "shares_of_the_highest_filled_state_percent": {"O 2p": 77, "Bi 6s": 15, "Bi 6p": 6, "the rest": 2}, "shares_of_the_lowest_empty_state_percent": {"Bi 6p": 64, "O 2p": 10, "Bi 6s": 7, "Fe 3d": 4, "the rest": 16}, "other_spins_edge_below_the_valence_band_top_eV": 0.03, "other_spins_edge_above_the_conduction_band_bottom_eV": 0.03, "top_and_bottom_have_opposite_spins": false}, "structure": {"cell": {"a": 14.561, "c": 17.54}, "sites": [["Bi", "3a", 0, 0, 0], ["Bi", "9b", 0.0084, 0.8551, 0.1896], ["Bi", "9b", 0.0155, 0.8599, 0.6834], ["Bi", "9b", 0.038, 0.7694, 0.4642], ["Bi", "9b", 0.0394, 0.768, 0.9648], ["Bi", "9b", 0.1174, 0.3996, 0.7286], ["Bi", "9b", 0.1194, 0.3915, 0.2329], ["Bi", "9b", 0.1655, 0.4795, 0.5186], ["Bi", "9b", 0.1743, 0.0192, 0.3621], ["Fe", "3a", 0, 0, 0.5227], ["O", "3a", 0, 0, 0.215], ["O", "3a", 0, 0, 0.4151], ["O", "3a", 0, 0, 0.7155], ["O", "9b", 0.007, 0.3867, 0.1555], ["O", "9b", 0.0384, 0.6926, 0.7293], ["O", "9b", 0.0409, 0.6936, 0.2299], ["O", "9b", 0.0482, 0.2172, 0.7246], ["O", "9b", 0.0494, 0.3319, 0.9863], ["O", "9b", 0.0491, 0.2131, 0.2226], ["O", "9b", 0.0657, 0.1417, 0.06], ["O", "9b", 0.0576, 0.1389, 0.5645], ["O", "9b", 0.174, 0.7078, 0.9776], ["O", "9b", 0.1744, 0.7141, 0.4743], ["O", "9b", 0.2049, 0.4099, 0.1251], ["O", "9b", 0.2095, 0.7895, 0.6258]], "relaxed_in": "r²SCAN+U (U = 2.5 eV on Fe)", "starting_structure": "a calculated one from the Materials Project"}, "ground_state": {"method": "r²SCAN+U", "program": "our DFT code", "energy_above_hull_meV_per_atom": 7, "magnetic_order": "ferromagnetic", "kind_of_order_is_decided_in_this_method": false}, "notes_on_the_results": {"notes": ["The remaining notes are on the crystal's structure and ground state.", "The magnetic order is undecided, since the lowest states are too close to rank with confidence. The spins lie 10.2 Å or more apart and hardly couple, so they would be paramagnetic at all but the lowest temperatures.", "The ground state's band edges weren't searched for again with spin–orbit coupling, so its gap with that may be too wide."]}, "run_times": {"this_property": ["Our DFT code, r²SCAN+U single point with density of states (65 atoms, 3×3×3 k-mesh, 6×6×6 k-mesh for the density of states, spin-polarised): 22 min on 16 vCPUs (AMD EPYC)."]}}